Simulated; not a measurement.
{"formula": "Y2CdF8", "space_group": "C2/m", "property": "spin–orbit splittings at the band edges", "method": {"name": "r²SCAN with spin–orbit coupling", "program": "dft", "known_error": "In our tests on 11 semiconductors with no atom heavier than tellurium, r²SCAN's split-off energies were typically 5% under the measured ones (in Carrier and Wei, arXiv:cond-mat/0403409), while its gaps are usually too narrow, and its spin splittings have had only one test against measurement (Sakano et al., arXiv:1205.3005)."}, "notes": ["The bands, and so the gap, were made self-consistent with spin–orbit coupling, with no atom moved.", "The crystal has an inversion, which with time reversal keeps every level twofold, so no band's spins are split.", "Coordinates of k are in the reciprocal axes of the conventional cell.", "The remaining notes are on the crystal's structure and ground state.", "The gap of a halide in r²SCAN is typically 25 to 35% too narrow, by our tests."], "structure": {"cell": {"a": 14.285, "b": 3.646, "c": 5.433, "beta": 109.66}, "sites": [["Y", "4i", 0.3242, 0, 0.3155], ["Cd", "2a", 0, 0, 0], ["F", "4i", 0.0965, 0, 0.4481], ["F", "4i", 0.1786, 0, 0.9625], ["F", "4i", 0.2843, 0, 0.6761], ["F", "4i", 0.4601, 0, 0.1937]], "relaxed_in": "r²SCAN", "starting_structure": "a calculated one from the Alexandria database"}, "values": {"r²SCAN_gap_without_the_coupling_eV": 6.05, "r²SCAN_gap_with_the_coupling_eV": 6.04, "valence_top_at": "near k = (0.98, 0.07, −0.5)", "conduction_bottom_at": "Γ", "valence_spin_splitting_meV": 0, "valence_spin_splitting_coefficient_α_eV_Å": 0, "conduction_spin_splitting_meV": 0, "conduction_spin_splitting_coefficient_α_eV_Å": 0}, "ground_state": {"method": "r²SCAN", "program": "dft", "energy_above_hull_meV_per_atom": 30, "magnetic_order": "none"}, "notes_on_the_results": {"notes": ["Without the coupling, neither edge is a threefold level that lies clear of the other bands, so no split-off energy is given."]}, "run_times": {"this_property": ["r²SCAN+SOC single point with band energies (11 atoms, 80 k-points, with a search for the band edges over many further k-points): 14 s on 16 vCPUs (Intel Xeon)."]}}